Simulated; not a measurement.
{"formula": "Sr2Au3Zn6", "space_group": "P-62m", "property": "Mössbauer parameters", "of": {"nucleus": "197Au"}, "method": {"name": "r²SCAN", "program": "dft", "known_error": "Those of linear gold(I) were 11 to 38% too small, and those of square-planar gold(III) up to 1.9 mm/s off, most of all where the measured one is near zero."}, "notes": ["Spin–orbit coupling is left out, which can move the gradients at and beside Au. In our tests it moved some heavy elements' by next to nothing, and Bi's in Bi₂Se₃ by over half.", "Where the asymmetry is near 1, the signs and Vzz's axis say little.", "The line was fitted to shifts from −1.47 to +2.45 mm/s, so one outside that range may be further off."], "structure": {"cell": {"a": 7.851, "c": 4.236}, "sites": [["Sr", "2c", "1/3", "2/3", 0], ["Au", "3g", 0.3841, 0, 0.5], ["Zn", "3f", 0.1855, 0, 0], ["Zn", "3g", 0.7217, 0, 0.5]], "relaxed_in": "r²SCAN", "starting_structure": "a calculated one from the Alexandria database"}, "values": {"sites": {"Au": {"isomer_shift_mm_per_s": null, "quadrupole_splitting_mm_per_s": -2.4, "Vzz_1e21_V_per_m2": -19.9, "asymmetry": 0.93, "Vzz_axis": "at right angles to c (towards a neighbouring Zn)"}}}, "ground_state": {"method": "r²SCAN", "program": "dft", "energy_above_hull_meV_per_atom": 51, "magnetic_order": "none"}, "notes_on_the_results": {"notes": ["The parameters are for atoms at rest. Velocities are for the γ ray of 77.3 keV. The splitting has the sign of eQVzz, for the ground level's tabulated quadrupole moment Q of +547 mb (Stone, IAEA, INDC(NDS)-0833, 2021).", "At Au the isomer shift comes out as +5.43 mm/s.", "By Löwdin's projections in the DFT code, Au's d orbitals hold 9.74 electrons, and dxy + dx²−y² − (dxz + dyz)/2 − dz² is 0.00, with z along the axis of Vzz. These counts move charge from anions to cations, so they compare only between sites with like neighbours, and to about 0.03 electron. A positive imbalance makes Vzz more positive, but uneven p orbitals, which aren't counted, often outweigh it.", "The isomer shift is against a source in Pt, from the density at the nucleus by a straight line that is fitted to the measured shifts of 12 sites. It misses those by nearly a fifth of their range, so the shift isn't given as a value."]}, "run_times": {"this_property": ["r²SCAN single point with electric field gradients (11 atoms, 960 k-points): 32 s on 4 vCPUs (Intel Xeon).", "r²SCAN single point with electric field gradients on a coarser k-mesh as a check (11 atoms, 588 k-points): 88 s on 4 vCPUs (Intel Xeon).", "r²SCAN single point (11 atoms, 588 k-points): 54 s on 4 vCPUs (AMD EPYC).", "Together these used 12 vCPU-minutes."]}}